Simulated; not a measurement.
{"material": "amorphous SiO₂/largely crystalline HfO₂ with an oxide layer of 75% Ti and 25% Yb", "family": "dipole layers between amorphous silica and largely crystalline hafnia", "design": {"dopant": "Ti", "codopant": "Yb", "share": 25}, "added_cations_1e14_per_cm2": {"Ti": 5.44, "Yb": 1.81}, "method": "Learned potentials made this structure. NEP89 quenched the two films, and PET-MAD relaxed them, and then, with every mass set to 25 u, melted the middle of the stack at 5000 K, held it at 3200 K for 4.5 ps, cooled it to 1400 K in 9 ps and then to 100 K, and relaxed it. r²SCAN in VASP at 420 eV (PAW, Γ point, dipole correction) then relaxed it for up to 12 steps, towards 0.12 eV/Å. Atoms tagged 0 stayed where the potentials put them, and those tagged 2 moved as one body. A threshold shift is the vacuum step of a blank, which is the same stack with a layer of HfO₂, less this stack's. The learned potential is poor for open 4f shells, so it melted Lu in place of Yb, and only the DFT relaxation tells the two apart. There Yb is trivalent, with its 4f electrons held in the core, so their levels are left out of the gap. Our DFT code has no PAW file of Eu, Gd or Yb with 4f in the core, so VASP calculated these cells. The undoped ones are our DFT code's.", "check_against_measurements": {"summary": "This method missed its check against measured shifts twice. At first, against the stack with no layer, only three of La, Al, Y, Mg and Sc had the right sign, where four were asked. The blank was brought in after that, and Ti, Ta, Sr and three lanthanides were tried, the last with Y standing in for them in the melt. Differences between layers were then 0.32 V off (root mean square), where 0.25 was allowed and predicting no change gives 0.44. Against the blank, ten of the 11 shifts were too negative, and two of the three measured as positive weren't reproduced. The most negative shift was about twice the largest reported for it, and for the four new elements with negative measured shifts, differences were no better than predicting none. So the check supports a large change's direction, and not its size. Most measured doses are unknown, and two values are inferred from abstracts. The other elements, and the gap, thickness and energy, are unchecked.", "properties": {"threshold shift": {"bar": "missed, with differences between layers 0.32 V off, where 0.25 was allowed and predicting no change gives 0.44, and two of three measured positive shifts not reproduced", "least_change_taken_as_resolved": "0.75 V"}}}, "limits": "There is no silicon channel, gate metal or fixed charge, and the layer was put at the interface by hand. The potentials have no explicit long-range electrostatics. PET-MAD's energies favour large dipoles more than r²SCAN's do, so it probably exaggerates differences between layers. The slab's free faces can set its gap. The melt's height is fixed by an assumed volume for each oxide, which the added thickness mostly repeats.", "zero_of_the_shifts": "The blank only adds HfO₂ to HfO₂, which should shift nothing, yet its vacuum step lies 0.26 ± 0.05 V from that of the stack with no layer, for an unknown cause. So the zero of these shifts is unsure by about that much, and those from the blank were mostly more negative than the measured ones. This layer's mean shift is negative from the blank and positive from the stack with no layer, so the calculation doesn't show which way it moves a threshold.", "cells": 126, "threshold_shift_V": {"mean": -0.087, "standard_error": 0.07}, "added_thickness_angstrom": {"mean": 2.455, "standard_error": 0.022}, "slab_gap_r2SCAN_plus_HSE06_opening_eV": {"mean": 4.11, "standard_error": 0.062}, "energy_per_cation_from_crystalline_oxide_eV": {"mean": 0.097, "standard_error": 0.025}, "single_cells_shifts_V": [-1.77, -1.41, -1.86, -1.28, -0.17, 0.82, -0.09, -2.42, -0.83, 0.15, -1.92, -0.16, -0.1, 0.63, 0.84, 0.25, 0.81, -0.8, 1.26, 0.07, -0.91, 0.18, 0.77, 0.95, 0.68, 1.19, -1.1, -0.24, -0.58, 0.12, 1.08, -0.4, -1.01, -0.05, -0.34, -0.22, -0.19, 0.03, 0.15, -1.66, 0.26, 0.92, -0.7, 0.57, 0.07, 1.46, 1.54, 0.23, 0.44, 1.28, 0.36, 0.04, 1.59, -0.72, -0.45, 0.48, -0.59, 0.08, 0.08, 0.08, -0.01, 0.45, -0.02, -0.77, -0.96, 0.42, 0.77, 0.06, -0.29, -0.28, -0.81, 0.8, 0.03, -0.9, -0.18, 0.75, 0.47, 0.12, -0.93, -0.66, -0.66, -0.77, -0.25, -0.66, -0.64, -0.85, -0.86, 0.02, 0.02, -0.71, -1.16, 0.11, 0.65, -1.29, 1.55, -1.85, -0.3, -0.03, -0.8, -0.21, -0.24, 0.58, 0.03, -0.15, 0.53, -0.09, -0.38, 0.67, 0.81, -1.0, 0.15, 0.46, 0.23, 0.73, -0.23, -0.62, 0.18, -1.36, -0.19, 0.44, 0.71, 0.24, -0.54, 0.4, 0.06, 0.76], "report": "Means over 126 cells, each ± its standard error. Learned potentials melted, quenched and relaxed them, and r²SCAN relaxed their middles further.\nLeft out: 2 because the gap was under 0.2 eV.\nThreshold shift from the blank: −0.09 ± 0.07 V. Single cells scatter by 0.78 V, with quartiles of −0.65, +0.01 and +0.45 V.\nThat is a dipole of −0.03 ± 0.03 D for each added cation, counted positive where the hafnia's side is positive.\nFrom the stack with no layer, the shift would be +0.18 ± 0.07 V. The check against measurements didn't settle which zero is better. The two zeros give opposite signs here.\nFormal ionic charges on the same atoms, with no electronic screening, would give −0.06 ± 0.32 V from the blank.\nMeasured with Ti alone, in other stacks: about +0.25 V for 1 nm of its oxide (Maeng et al., Applied Physics Letters 96, 082905, 2010).\nNo measured shift was compared for Yb.\nTi: effective coordination number 4.4, with Ti–O bonds of 1.88 Å. Of its oxygens, 32% also bind Si and 56% Hf. Its depths have a standard deviation of 1.8 Å.\nYb: effective coordination number 5.2, with Yb–O bonds of 2.20 Å. Of its oxygens, 40% also bind Si and 53% Hf. Its depths have a standard deviation of 1.9 Å.\nAgainst the stack with no layer, Si–O–Si bridges change by −2.2 ± 0.2 a cell, and oxygens on just one Si by +4.5 ± 0.4. Against the blank, whose HfO₂ itself opens about two bridges, they change by −0.2 ± 0.2 and +0.3 ± 0.3.\nThickness added to the stack with no layer: +2.45 ± 0.02 Å. The melt was held 2.41 Å taller, by an assumed 33.2 Å³ for each added cation with its oxygen, so this thickness mostly repeats an input.\nGap of the whole slab: 4.11 ± 0.06 eV, against 5.09 in the blank. It is r²SCAN's mean of 2.97 eV, plus the 1.14 eV that HSE06 adds in 4 of the cells.\nIn r²SCAN the highest filled state lies 93% on O, with 27% in the two unmelted outer layers. In r²SCAN the lowest empty state lies 87% on Ti, 9% on O, with 0% in the two unmelted outer layers. A state's shares are of its weight inside VASP's PAW spheres, and another division would give other shares.\nEnergy to take in a cation from TiO₂ (space group 136, relaxed in r²SCAN in VASP) and Yb₂O₃ (space group 206, relaxed in r²SCAN in VASP): +0.10 ± 0.03 eV. It includes what the fast quench leaves in the glass.\nThe learned potential is poor for open 4f shells, so it melted Lu in place of Yb, and only the DFT relaxation tells the two apart. The undoped ones are our DFT code's.\nr²SCAN's root mean square force on the melted atoms was 0.24 eV/Å before it relaxed them. The largest force left in a cell has a median of 0.11 eV/Å, and is at most 1.23.", "run_times": ["melt and quench of 2 cells with the learned potential PET-MAD, 64 runs (167 atoms): 2,597 to 5,814 s each on 4 vCPUs (AMD EPYC, Intel Xeon).", "r²SCAN relaxation in VASP, 128 runs (167 atoms): 1,083 to 16,173 s each on 16 vCPUs (AMD EPYC, Intel Xeon).", "HSE06 single point in VASP, 4 runs (167 atoms): 1,856 to 2,210 s each on 16 vCPUs (AMD EPYC, Intel Xeon)."]}